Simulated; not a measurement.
{"formula": "TlAgCd2Cl8", "space_group": "P2/m", "property": "spin–orbit splittings at the band edges", "method": {"name": "r²SCAN with spin–orbit coupling", "program": "dft", "known_error": "In our tests on 11 semiconductors with no atom heavier than tellurium, r²SCAN's split-off energies were typically 5% under the measured ones (in Carrier and Wei, arXiv:cond-mat/0403409), while its gaps are usually too narrow, and its spin splittings have had only one test against measurement (Sakano et al., arXiv:1205.3005)."}, "notes": ["The bands, and so the gap, were made self-consistent with spin–orbit coupling, with no atom moved.", "The crystal has an inversion, which with time reversal keeps every level twofold, so no band's spins are split.", "Coordinates of k are in the reciprocal axes of the conventional cell.", "The remaining notes are on the crystal's structure and ground state.", "r²SCAN+rVV10 puts Cu's and Ag's filled d levels too high, so such a compound's gap is typically 1 to 2 eV too narrow, and can close."], "structure": {"cell": {"a": 5.993, "b": 7.779, "c": 6.391, "beta": 90.41}, "sites": [["Tl", "1a", 0, 0, 0], ["Ag", "1b", 0, 0.5, 0], ["Cd", "2l", 0.5, 0.2556, 0.5], ["Cl", "2m", 0.2565, 0, 0.649], ["Cl", "2n", 0.264, 0.5, 0.6542], ["Cl", "4o", 0.2464, 0.2399, 0.1529]], "relaxed_in": "r²SCAN+rVV10", "starting_structure": "a calculated one from the Alexandria database"}, "values": {"r²SCAN_gap_without_the_coupling_eV": 0.77, "r²SCAN_gap_with_the_coupling_eV": 0.77, "valence_top_at": "near k = (0.25, 0.5, −0.25)", "conduction_bottom_at": "Γ", "valence_spin_splitting_meV": 0, "valence_spin_splitting_coefficient_α_eV_Å": 0, "conduction_spin_splitting_meV": 0, "conduction_spin_splitting_coefficient_α_eV_Å": 0}, "ground_state": {"method": "r²SCAN+rVV10", "program": "dft", "energy_above_hull_meV_per_atom": 26, "magnetic_order": "none"}, "notes_on_the_results": {"notes": ["Without the coupling, neither edge is a threefold level that lies clear of the other bands, so no split-off energy is given."]}, "run_times": {"this_property": ["r²SCAN single point, 2 runs (12 atoms): 12 s (36 k-points) and 37 s (144 k-points) on 4 vCPUs (Intel Xeon).", "r²SCAN single point with band energies (12 atoms, 72 k-points, bands at 139 k-points): 12 s on 16 vCPUs (Intel Xeon).", "r²SCAN single point with band energies (12 atoms, 72 k-points, bands at 21 k-points): 30 s on 4 vCPUs (Intel Xeon).", "r²SCAN+SOC single point with band energies (12 atoms, 54 k-points, with a search for the band edges over many further k-points): 24 s on 16 vCPUs (Intel Xeon).", "Together these used 15 vCPU-minutes."]}}